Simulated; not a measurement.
{"formula": "ZrPtSb", "space_group": "Pnma", "property": "plasma frequency and Fermi velocity", "method": {"name": "r²SCAN", "program": "The DFT code and BoltzTraP2 26.3.1", "known_error": "In our tests on 28 metals, its plasma frequencies missed the measured ones by 13% in the median and were mostly too high, most of all in the magnets Fe and FeSn, at 1.7 and 2.6 times the measured."}, "notes": ["BoltzTraP2 interpolated the bands from 156 irreducible k-points. The sums over the Fermi surface are at 300 K, without spin–orbit coupling. The plasma frequency is Drude's, unscreened. All electrons are taken to have one mean free path λ, which isn't calculated. Correlations that make electrons heavier are left out."], "structure": {"cell": {"a": 6.9, "b": 4.038, "c": 8.675}, "sites": [["Zr", "4c", -0.0016, 0.25, 0.1636], ["Pt", "4c", 0.2085, 0.25, 0.6084], ["Sb", "4c", 0.3158, 0.25, 0.9034]], "relaxed_in": "r²SCAN", "starting_structure": "a calculated one from the Alexandria database"}, "values": {"plasma_frequency_eV": 3.23, "rms_fermi_velocity_1e5_m_per_s": 3.42, "resistivity_times_mean_free_path_1e-16_ohm_m2": 17.4, "lowest_plasma_frequency_eV": 3.16, "highest_plasma_frequency_eV": 3.32, "resistivity_times_mean_free_path_along_best_axis_1e-16_ohm_m2": 16.3, "resistivity_times_mean_free_path_along_worst_axis_1e-16_ohm_m2": 18.9}, "ground_state": {"method": "r²SCAN", "program": "dft", "energy_above_hull_meV_per_atom": 184, "magnetic_order": "none"}, "notes_on_the_results": {"notes": ["The plasma frequency is 3.32 eV along a, 3.21 along c and 3.16 along b, with a root mean square of 3.23. On their own k-mesh, these sums have 0.69 states per eV and atom at the Fermi level.", "The resistivity times λ is 16.3 × 10⁻¹⁶ Ω m² along a, 17.2 along b and 18.9 along c, with a harmonic mean of 17.4."]}, "run_times": {"this_property": ["r²SCAN single point with band energies, 3 runs (12 atoms, 200 k-points): from 15 s (bands at 156 k-points) to 31 s (bands at 320 k-points) on 16 vCPUs (Intel Xeon), summing to 63 s.", "BoltzTraP2, band interpolation and Boltzmann transport, 2 runs (12 atoms, 6 bands): 3 s (69 irreducible k-points) and 3 s (156 irreducible k-points) on 4 vCPUs (AMD EPYC).", "Together these used 17 vCPU-minutes."]}}